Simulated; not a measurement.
{"formula": "MgWIr2", "space_group": "P4/mmm", "property": "relaxed structure and formation energy", "method": {"name": "r²SCAN", "program": "our DFT code", "known_error": "On alloys and other crystals with few anions or none in our tests, it missed measured formation enthalpies by 0.05 eV per atom and volumes by 1.5% on average. Its competing phases and elements may have used one too. Put on one zero, their energies agreed within 0.13 meV per atom in nine of ten, but about one magnetic run in fifty ended in another state."}, "notes": ["A learned potential took the relaxation's first steps, and DFT finished it. No distortion of lower symmetry was looked for, except any that an order of spins or orbitals brings, so the crystal may be unstable against one.", "The values with spin–orbit coupling rest on a further run, with no atom moved. All the others leave it out. In our tests on six compounds, our DFT code and VASP differed by 0.01 eV per atom on average in the coupling's effect on the formation energy.", "The hull is built from a list of measured and predicted phases of these elements, in the same method. Most of those were relaxed by a learned potential and then loosely by DFT, which in a few left the potential's cell as it was.", "In our tests the cohesive energies of 22 transition metals missed by 0.4 eV per atom on average, and a compound carries its elements' errors in proportion.", "The states at the Fermi level are averaged over about 0.1 eV.", "The formation energy is relative to hcp Mg, bcc W and fcc Ir.", "Our list of phases has no other structure of this formula, so none was compared."], "structure": {"cell": {"a": 2.871, "c": 7.265}, "sites": [["Mg", "1a", 0, 0, 0], ["W", "1b", 0, 0, 0.5], ["Ir", "2h", 0.5, 0.5, 0.2566]], "relaxed_in": "r²SCAN", "before_relaxation": {"source": "a calculated one from the Alexandria database", "space_group": "P4/mmm", "cell": {"a": 2.883, "c": 7.363}, "sites": [["Mg", "1a", 0, 0, 0], ["W", "1b", 0, 0, 0.5], ["Ir", "2h", 0.5, 0.5, 0.2563]]}}, "values": {"formation_energy_eV_per_atom": -0.377, "energy_above_hull_meV_per_atom": 5, "cohesive_energy_eV_per_atom": 6.36, "band_gap_eV": 0.0, "states_at_fermi_level_per_eV_per_atom": 0.45, "unenhanced_sommerfeld_coefficient_mJ_per_K2_per_mol_of_atoms": 1.07, "density_g_per_cm3": 16.43, "volume_Å3_per_atom": 14.97, "magnetic_order": "none", "formation_energy_with_spin_orbit_eV_per_atom": -0.359, "band_gap_with_spin_orbit_eV": 0.0, "states_at_fermi_level_with_spin_orbit_per_eV_per_atom": 0.48, "dimensions_of_bonding": 3, "is_polar": false, "nearest_neighbours_Å": {"W–Ir": 2.69, "Mg–Ir": 2.76}, "neighbours": {"Mg": "8 Ir at 2.76 Å and 4 Mg at 2.87 Å [cuboctahedron]", "W": "8 Ir at 2.69 Å and 4 W at 2.87 Å [cuboctahedron]", "Ir": "4 W at 2.69 Å, 4 Mg at 2.76 Å and 4 Ir at 2.87 Å [cuboctahedron]"}, "shortest_distances_of_other_pairs_Å": {"Mg–W": 3.63}, "lowest_mixture_of_other_formulas": [{"formula": "Mg3WIr4", "space_group": "P4/mmm", "share_of_atoms": 0.667, "formation_energy_eV_per_atom": -0.421, "structure_is_by_analogy": true}, {"formula": "WIr", "space_group": "Pmma", "share_of_atoms": 0.333, "formation_energy_eV_per_atom": -0.301, "structure_is_from": "the Materials Project"}], "energy_above_that_mixture_meV_per_atom": 5}, "notes_on_the_results": {"notes": ["The relaxed crystal is itself among the listed phases, one from Alexandria.", "No lower state came from starting with parallel or opposed spins."]}, "run_times": {"relaxation_and_ground_state": ["The learned potential PET-MAD, first guess at the structure, which DFT may not use (4 atoms): 9 s on 4 vCPUs (Intel Xeon).", "Our DFT code, r²SCAN single point, 9 runs: from 6 s (4 atoms, 144 k-points, spin-polarised) to 15 s (8 atoms, 288 k-points, spin-polarised, light settings) on 4 vCPUs, summing to 80 s.", "Our DFT code, r²SCAN relaxation (4 atoms, 600 k-points, 6 steps): 7 s on 4 vCPUs (AMD EPYC 9R45).", "Our DFT code, r²SCAN relaxation (4 atoms, 3,468 k-points, 6 steps): 8 s on 16 vCPUs (AMD EPYC).", "Our DFT code, r²SCAN single point with band energies (4 atoms, 726 k-points, bands at 329 k-points): 10 s on 4 vCPUs (Intel Xeon Platinum 8488C).", "Our DFT code, r²SCAN single point with density of states (4 atoms, 2,250 k-points): 10 s on 4 vCPUs (AMD EPYC 9R45).", "Our DFT code, r²SCAN+SOC single point with density of states (4 atoms, 2,250 k-points): 24 s on 4 vCPUs (Intel Xeon 6975P-C).", "Together these used 11 vCPU-minutes."]}}